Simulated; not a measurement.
{"formula": "AgTeF6", "space_group": "Fm-3m", "property": "lattice thermal conductivity", "of": {"temperature_K": 300}, "method": {"name": "the phonons' Boltzmann equation with three-phonon, four-phonon and isotope scattering but none by electrons, and wave-like tunnelling between branches, on forces from r²SCAN", "program": "The DFT code, phono3py 4.13 and FourPhonon 1.3, with our own scripts for the force constants", "known_error": "In our tests near 300 K, some in PBEsol, crystals that were too anharmonic for this method or had imaginary modes came out at 0.3 to 4 times the measured value."}, "notes": ["The crystal is taken as perfectly ordered, and any mixing of its elements on one kind of site, as in a solid solution, would usually lower the conductivity, and greatly if their masses differ widely.", "In r²SCAN the crystal has no gap, or one of under 0.1 eV. Heat that electrons carry, which is most of a good metal's, is left out, and so is their scattering of phonons. In our test, InAs, InSb and black phosphorus, whose calculated gaps are under 0.1 eV, came within 13% of their measured conductivities. Cu, TiC and θ-TaN came within 15% of the lattice's part in published calculations that have that scattering, but W was 4 times as high. Al was about 2 to 3.5 times as high as published even without it. TiN, HfN, TaC and NbC, which were checked for their high values, were 4 to 9 times as high as published lattice parts.", "The supercells' electrons are smeared by 0.2 eV, which weakens any anomaly that comes from the Fermi surface.", "Wavevectors q are in the reciprocal axes of the conventional cell.", "The values leave out spin–orbit coupling."], "caution": "Some of these results are doubtful; see the notes after them.", "structure": {"cell": {"a": 8.603}, "sites": [["Ag", "4a", 0, 0, 0], ["Te", "4b", 0.5, 0.5, 0.5], ["F", "24e", 0.269, 0, 0]], "relaxed_in": "r²SCAN", "starting_structure": "a calculated one from the Alexandria database"}, "values": {"conductivity_W_per_m_K": null}, "ground_state": {"method": "r²SCAN", "program": "dft", "energy_above_hull_meV_per_atom": 94, "magnetic_order": "none"}, "notes_on_the_results": {"notes": ["The conductivity isn't settled, since at 300 K the calculated widths of its phonons are on average 27.3% of their frequencies, counting none as over 100%, and we trust this perturbation theory only up to 8%. Without four-phonon scattering, whose calculated rates are unsure once they are so high, the mean width would be 11.1%. The fitted force constants give no imaginary phonon.", "The solution itself came to 0.84 W/(m K), as a mean over directions. That and the figures below may be far off, and count as no values. In our tests, crystals that were too anharmonic mostly came out at 0.4 to 0.9 times their measured conductivities, but CuI at 4 times. The force constants were fitted to the forces in 62 randomly displaced supercells, without the long-range forces of Born charges, which need a gap.", "The heat capacity is 1.89 MJ/(m³ K). In displacements as large as classical thermal motion's, the cubic forces are 25% of the harmonic ones. The strongest bonds set that figure, which says little of a loosely held atom. Over all the modes, most of which carry little heat, the phonons' widths are on average 27.3% of their frequencies, and would be 11.1% without four-phonon scattering. Four-phonon collisions make 43% of the scattering of those that carry the heat.", "Half of the heat is carried by phonons below 33 cm⁻¹, and nine tenths below 326, in a spectrum that reaches 477 and whose widest gap runs from 211 to 266. Half is carried by free paths of over 3.2 nm, in modes that hold 2.0% of the heat capacity. Half is carried by phonons that are faster than 2.5 km/s, and half by those that live longer than 1.2 ps. These medians follow whichever modes still carry the heat, so more scattering can raise them.", "By frequency, in steps of 50 cm⁻¹ from zero, the shares of the heat are 67, 11, 5, 4, 1, 1, 4 and 4%, with 4% above 400. By branch, counted from the lowest at each wavevector, the first 6 carry 42, 21, 4, 2, 0 and 9%, and the other 18 together 22%.", "These are the 8 modes with the largest shares of the heat on this mesh of 1,331 wavevectors, each with its number of equivalent wavevectors, its frequency, speed and lifetime, and their joint share: branch 2 at q = (3/11, 1/11, 1/11), ×24, 20 cm⁻¹, 3.3 km/s, 4.4 ps, 6.5%; branch 1 at q = (3/11, 3/11, 1/11), ×24, 20 cm⁻¹, 3.5 km/s, 3.5 ps, 5.3%; branch 1 at q = (5/11, 3/11, 1/11), ×48, 24 cm⁻¹, 2.8 km/s, 2.8 ps, 5.2%; branch 1 at q = (3/11, 1/11, 1/11), ×24, 17 cm⁻¹, 2.7 km/s, 4.2 ps, 4.0%; branch 1 at q = (7/11, 3/11, 1/11), ×48, 28 cm⁻¹, 2.2 km/s, 1.9 ps, 2.2%; branch 1 at q = (1/11, 1/11, 1/11), ×8, 15 cm⁻¹, 2.5 km/s, 5.7 ps, 2.2%; branch 2 at q = (1/11, 1/11, 1/11), ×8, 15 cm⁻¹, 2.5 km/s, 5.7 ps, 2.2%; branch 2 at q = (5/11, 1/11, 1/11), ×24, 23 cm⁻¹, 2.8 km/s, 2.2 ps, 2.2%. The modes nearest Γ also stand for the longer waves that the mesh misses, so their shares, and those of the lowest frequencies, depend on the mesh. The four-phonon rates are sampled at random, so the lifetime and share of a mode that is scattered mostly that way can be far off.", "It would be 83% higher without four-phonon scattering, the same with one isotope of each element, and the same by relaxation times, which treat every collision as resisting the flow. Tunnelling between modes gives 47% of it, or 0.40 W/(m K), which is left out of the shares of the heat above. Our own correction for the longest sound waves, which phono3py's mesh samples poorly, gives 3% of the conductivity. In grains of 100 nm, whose walls scatter every phonon, it is 0.81 W/(m K), or 96% as much. That includes 0.40 W/(m K) of tunnelling, which was calculated again with the walls' scattering added to the modes' widths. Of the heat in those grains, tunnelling aside, half is carried below 34 cm⁻¹ and nine tenths below 328, and the lowest three branches carry 66%. Tunnelling isn't calculated again for the mean values without four-phonon scattering and with one isotope of each element, but is held at 0.40 W/(m K).", "By the fitted force constants, the lowest optical mode at Γ is 33 cm⁻¹, with 100% of its kinetic energy on F; and the lowest mode of the waves that double the cell, at X, is 28 cm⁻¹, moving the atoms mostly across the wavevector, with 39% of its kinetic energy on Te, 33% on Ag and 29% on F. Under 40 cm⁻¹ the fit can be off by tens of cm⁻¹, and can hide a weak instability. A mode can be low because its atoms are heavy, so these shares needn't show which atom is held most loosely.", "At 300 K its phonons are strongly damped. Heat then also shifts their frequencies, which is left out, and can change the value by a third or more.", "A separate calculation of its harmonic spectrum, by frozen waves, found no imaginary mode at its own wavevectors.", "The remaining notes are on the crystal's structure and ground state.", "The crystal's relaxation began in space group C2/m with 8 atoms in the primitive cell, and ended within 0.03 Å of the higher symmetry of space group Fm-3m.", "In our runs, under 1% of the halogen-rich crystals that began from a measured structure were metals without moments. So the real crystal may distort, split its valences or take moments, and have a gap, though HSE06 seldom opened one in such a metal's own structure."]}, "run_times": {"this_property": ["Drawing of randomly displaced supercells: 1 s on 4 vCPUs (AMD EPYC).", "r²SCAN single point, 66 runs: from 7 s (24 atoms, 36 k-points) to 81 s (40 atoms, 4×4×4 k-mesh) on 16 vCPUs, summing to 26 min.", "phono3py and FourPhonon, phonon Boltzmann transport with three-phonon scattering and randomly sampled four-phonon processes, after a fit of force constants to given forces (8 atoms, 1,331 three-phonon q-points): 54 s on 16 vCPUs (AMD EPYC).", "Together these used 7.3 vCPU-hours."]}}